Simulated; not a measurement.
{"formula": "Zr2Ge", "space_group": "P-62m", "property": "vacancy", "of": {"defect": "Zr vacancy", "site": ["Zr", "3g", 0.7433, 0, 0.5], "charge": 0}, "method": {"name": "r²SCAN supercell, relaxed in a fixed cell", "program": "dft", "known_error": "In 25 pure metals the vacancy's energy was 0.3 eV from the measured one on average and up to 1.1 eV off; no alloy or metallic compound was checked, and of magnetic compounds only two oxides, whose O vacancies were 0.3 and 0.9 eV too high."}, "notes": ["It is in a supercell of 54 atoms that repeats every 10.7 Å.", "In the compound the chemical potential of Zr is at most its element's, and wherever it is lower, the vacancy costs less by as much.", "An element's sites are numbered in the order in which the structure lists them."], "caution": "Some of these results are doubtful; see the notes after them.", "values": {"formation_energy_with_its_atom_put_in_its_element_eV": 2.95, "the_same_with_no_atom_moved_eV": 3.19, "element_as": "ω-Zr (space group P6/mmm, lower in r²SCAN than its usual form)", "change_of_net_moment_muB": null}, "structure": {"cell": {"a": 7.446, "c": 3.814}, "sites": [["Zr", "3f", 0.4048, 0, 0], ["Zr", "3g", 0.7433, 0, 0.5], ["Ge", "1a", 0, 0, 0], ["Ge", "2d", "1/3", "2/3", 0.5]], "relaxed_in": "r²SCAN", "starting_structure": "a calculated one from the Alexandria database"}, "ground_state": {"method": "r²SCAN", "program": "dft", "energy_above_hull_meV_per_atom": 28, "magnetic_order": "none"}, "notes_on_the_results": {"notes": ["Of the sites that DFT relaxed, the cheapest is Zr2.", "Relaxing moves the nearest atoms: 4 Ge by 0.03 to 0.22 Å inwards; 2 Zr by 0.11 Å inwards.", "A learned potential (PET-OMat) gave DFT its first guesses, and found no other low minimum by pushing the atoms around this vacancy. Also relaxed: Zr1, 0.58 eV higher (its largest move is Zr's 0.17 Å). That comparison is only on the relaxation's coarser k-points.", "It came out with a moment of 2.2 μB, which isn't settled, since r²SCAN gives false moments to some non-magnetic metals.", "The remaining notes are on the crystal's structure and ground state.", "The crystal lies 28 meV per atom above another structure of this formula, one built by analogy with a form of Hf₂Ge, in space group I4/mcm."]}, "run_times": {"this_property": ["The learned potential PET-OMat, relaxations of a supercell with a vacancy (53 atoms, 2 defect positions): 98 s on 16 vCPUs (Intel Xeon).", "r²SCAN relaxation in a fixed cell, 5 runs (3×3×3 k-mesh): from 61 s (53 atoms, 5 steps) to 3.5 min (53 atoms, spin-polarised, 4 steps) on 16 vCPUs (AMD EPYC), summing to 9.3 min.", "r²SCAN single point, 12 runs: from 39 s (9 atoms, 1,050 k-points) to 8.8 min (53 atoms, 175 k-points, spin-polarised) on 16 vCPUs, summing to 36 min.", "r²SCAN single point (9 atoms, 162 k-points): 18 s on 4 vCPUs (Intel Xeon).", "Together these used 13 vCPU-hours.", "Its runs, timed or not, include those on the perfect crystal, but not any shared ones behind its element's energy."]}}